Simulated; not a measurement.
{"formula": "MoB", "space_group": "Cmcm", "property": "lattice thermal conductivity", "of": {"temperature_K": 600}, "method": {"name": "the phonons' Boltzmann equation with three-phonon, four-phonon and isotope scattering but none by electrons, and wave-like tunnelling between branches, on forces from r²SCAN", "program": "The DFT code, phono3py 4.13 and FourPhonon 1.3, with our own scripts for the force constants", "known_error": "In our test on six metals, against the lattice's part in published calculations that have the electrons' scattering, three came within 15% and three were about 2 to 4 times too high, and four carbides and nitrides that we checked for their high values were 4 to 9 times too high."}, "notes": ["The conductivity is a mean over directions, for the perfect lattice as it is at 0 K, whether or not that survives to this temperature.", "The force constants were fitted to the forces in 128 randomly displaced supercells, without the long-range forces of Born charges, which need a gap.", "In r²SCAN the crystal has no gap, or one of under 0.1 eV. Heat that electrons carry, which is most of a good metal's, is left out, and so is their scattering of phonons. In our test, InAs, InSb and black phosphorus, whose calculated gaps are under 0.1 eV, came within 13% of their measured conductivities. Cu, TiC and θ-TaN came within 15% of the lattice's part in published calculations that have that scattering, but W was 4 times as high. Al was about 2 to 3.5 times as high as published even without it. TiN, HfN, TaC and NbC, which were checked for their high values, were 4 to 9 times as high as published lattice parts.", "The strongest bonds set the cubic forces' share, which says little of a loosely held atom.", "The carriers' medians are weighted by the heat that each mode carries, and that of the free path needn't be the product of the other two. These medians follow whichever modes still carry the heat, so more scattering can raise them.", "Branches are counted from the lowest at each wavevector.", "The phonons' mesh has 4,046 wavevectors, and a listed mode's share of the heat is that of all its equivalent wavevectors together. The modes nearest Γ also stand for the longer waves that the mesh misses, so their shares, and those of the lowest frequencies, depend on the mesh.", "Tunnelling between branches is in the conductivity, and is left out of the shares of the heat and of the medians.", "The grains' walls are taken to scatter every phonon. The values by axis within one grain have the bulk crystal's tunnelling.", "The heat capacity and the diffusivity too are the vibrations' alone.", "The supercells' electrons are smeared by 0.2 eV, which weakens any anomaly that comes from the Fermi surface.", "Wavevectors q are in the reciprocal axes of the conventional cell. After ≡ comes the shortest equivalent one.", "The remaining notes are on the crystal's structure and ground state.", "A real form can lie above another if it is made at high pressure or temperature. DFT can also misrank two forms, as r²SCAN puts rutile above anatase, and hcp Co above bcc."], "caution": "Some of these results are doubtful; see the notes after them.", "structure": {"cell": {"a": 3.147, "b": 8.493, "c": 3.083}, "sites": [["Mo", "4c", 0, 0.1444, 0.25], ["B", "4c", 0, 0.4402, 0.25]], "relaxed_in": "r²SCAN", "starting_structure": "a calculated one from the Materials Project"}, "values": {"conductivity_W_per_m_K": 22, "conductivity_by_axis_W_per_m_K": {"a": 24, "b": 19, "c": 22}, "isotopically_pure_conductivity_W_per_m_K": 33, "conductivity_in_100_nm_grains_W_per_m_K": 15, "conductivity_by_axis_within_one_100_nm_grain_W_per_m_K": {"a": 16, "b": 13, "c": 15}, "frequency_below_which_heat_is_carried_in_100_nm_grains_cm-1": {"50%": 164, "90%": 214}, "percent_of_heat_by_the_lowest_three_branches_in_100_nm_grains": 87, "lattice_thermal_diffusivity_mm2_per_s": 5.8, "isochoric_heat_capacity_MJ_per_m3_K": 3.69, "heat_carriers": {"median_free_path_nm": 38, "median_speed_km_per_s": 3.7, "median_lifetime_ps": 11, "percent_of_heat_capacity_that_carries_half_the_heat": 2.9}, "frequency_below_which_heat_is_carried_cm-1": {"50%": 156, "90%": 202}, "percent_of_heat_by_frequency_cm-1": {"0 to 50": 7, "50 to 75": 7, "75 to 100": 8, "100 to 125": 11, "125 to 150": 13, "150 to 175": 25, "175 to 200": 18, "200 to 225": 5, "225 to 250": 2, "over 250": 3}, "percent_of_heat_by_branch": {"1": 31, "2": 27, "3": 32, "4": 3, "5": 2, "6": 1, "7 to 12": 3}, "modes_that_carry_the_most_heat": [{"branch": 3, "at": "q = (1/17, 0, 0)", "equivalent_wavevectors": 2, "frequency_cm-1": 50, "speed_km_per_s": 7.8, "lifetime_ps": 46, "percent_of_heat": 1.3}, {"branch": 3, "at": "q = (0, 1/7, 1/17)", "equivalent_wavevectors": 4, "frequency_cm-1": 71, "speed_km_per_s": 8.0, "lifetime_ps": 25, "percent_of_heat": 1.2}, {"branch": 3, "at": "q = (0, 1/7, 0)", "equivalent_wavevectors": 2, "frequency_cm-1": 44, "speed_km_per_s": 7.8, "lifetime_ps": 44, "percent_of_heat": 1.1}, {"branch": 3, "at": "q = (1/17, 1/7, 0)", "equivalent_wavevectors": 4, "frequency_cm-1": 70, "speed_km_per_s": 8.1, "lifetime_ps": 20, "percent_of_heat": 1.0}, {"branch": 3, "at": "q = (1/17, 1/7, 1/17)", "equivalent_wavevectors": 8, "frequency_cm-1": 89, "speed_km_per_s": 7.8, "lifetime_ps": 11, "percent_of_heat": 0.9}, {"branch": 3, "at": "q = (0, 0, 1/17)", "equivalent_wavevectors": 2, "frequency_cm-1": 52, "speed_km_per_s": 8.1, "lifetime_ps": 25, "percent_of_heat": 0.8}, {"branch": 3, "at": "q = (1/17, 0, 1/17)", "equivalent_wavevectors": 4, "frequency_cm-1": 76, "speed_km_per_s": 8.1, "lifetime_ps": 14, "percent_of_heat": 0.7}, {"branch": 3, "at": "q = (2/17, 0, 0)", "equivalent_wavevectors": 2, "frequency_cm-1": 97, "speed_km_per_s": 7.2, "lifetime_ps": 43, "percent_of_heat": 0.7}], "heat_capacity_weighted_anharmonic_linewidth_percent_of_frequency": 0.91, "cubic_forces_at_classical_thermal_displacements_percent_of_harmonic": 17, "four_phonon_percent_of_heat_carrying_phonons_scattering": 8, "tunnelling_percent_of_conductivity": 1}, "ground_state": {"method": "r²SCAN", "program": "dft", "energy_above_hull_meV_per_atom": 12, "magnetic_order": "none"}, "notes_on_the_results": {"notes": ["Its phonons live so long that scattering by electrons, which is left out, may well dominate. So the conductivity may be several times too high, and fall too fast with temperature.", "The conductivity would be 10% higher without four-phonon scattering, and 4% lower in the relaxation-time approximation.", "Our own correction for the longest sound waves, which phono3py's mesh samples poorly, gives 5% of the conductivity.", "By the fitted force constants, the lowest optical mode at Γ is 208 cm⁻¹, moving the atoms mostly along a, with 100% of its kinetic energy on Mo; and the lowest mode of the waves that double the cell, at q = (1, 0, 1/2) ≡ (0, 1, 1/2), is 156 cm⁻¹, with 97% of its kinetic energy on Mo.", "A separate calculation of its harmonic spectrum, by frozen waves, found no imaginary mode at its own wavevectors.", "The remaining notes are on the crystal's structure and ground state.", "The crystal lies 12 meV per atom above another structure of this formula, a measured one (COD 9008953) in space group I4_1/amd."]}, "run_times": {"this_property": ["Drawing of randomly displaced supercells: 1 s on 4 vCPUs (AMD EPYC).", "r²SCAN single point, 116 runs: from 7 s (20 atoms, 90 k-points) to 43 s (32 atoms, 168 k-points) on 16 vCPUs (AMD EPYC), summing to 25 min.", "r²SCAN single point, 16 runs (16 atoms): from 11 s (96 k-points) to 21 s (108 k-points) on 4 vCPUs (AMD EPYC), summing to 4.5 min.", "phono3py and FourPhonon, phonon Boltzmann transport with three-phonon scattering and randomly sampled four-phonon processes, after a fit of force constants to given forces (4 atoms, 4,046 three-phonon q-points): 9.3 min on 16 vCPUs (AMD EPYC).", "Together these used 9.5 vCPU-hours."]}}